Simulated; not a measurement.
{"formula": "BiVO4", "space_group": "I4_1/a", "property": "surface energy and band edges", "of": {"face": "(0 0 1)", "termination": "2 O, with BiV at 0.91 Å beneath it as cut"}, "method": {"name": "r²SCAN on a slab, with HSE06 for the band edges that are marked so", "program": "dft", "known_error": "In our tests on ten faces, ionisation energies were on average 0.4 eV off in HSE06 and 0.8 in r²SCAN, and up to 1.1 and 1.7 too low (MgO), and seven faces' affinities 0.3 and 0.4 eV off on average, and up to 0.9 and 1.2; the surface energy is untested."}, "notes": ["The band edges are the crystal's own, and leave out the face's states in the gap.", "The cut breaks 15.3 Bi–O (2.47 Å) bonds per nm², for the two new faces together.", "The slab is bare and stoichiometric. A learned potential (PET-OMat) chose its cut and starting positions, from which r²SCAN relaxed it, with its middle held. A reconstruction may have been missed.", "The remaining notes are on the crystal's structure and ground state.", "With spin–orbit coupling a gap in r²SCAN is usually too narrow, so it needn't be nearer the real one than the gap without."], "caution": "Some of these results are doubtful; see the notes after them.", "structure": {"origin_choice": 2, "cell": {"a": 5.121, "c": 11.621}, "sites": [["Bi", "4a", 0, 0.25, 0.125], ["V", "4b", 0, 0.25, 0.625], ["O", "16f", 0.1391, 0.0011, 0.7037]], "relaxed_in": "r²SCAN", "starting_structure": "a measured one from the Crystallography Open Database", "slab": {"atoms": 36, "thickness_A": 17.4, "surface_cell": {"a": 5.12, "b": 5.12, "gamma": 90.0}}}, "values": {"surface_energy_J_per_m2": 0.49, "ionisation_energy_eV": 7.43, "electron_affinity_eV": 5.01, "ionisation_energy_hse06_eV": 7.92, "electron_affinity_hse06_eV": 4.63, "gap_at_face_eV": 2.29, "empty_surface_states_below_conduction_bottom_eV": 0.13, "tensile_surface_stress_averaged_over_directions_N_per_m": 0.7, "outer_atoms_move_out_from_slab_middle_A": {"O": -0.1}}, "ground_state": {"method": "r²SCAN", "program": "dft", "energy_above_hull_meV_per_atom": 0, "magnetic_order": "none"}, "notes_on_the_results": {"notes": ["The surface energy isn't converged with thickness: a thinner slab gives 0.43 J/m².", "The surface stress isn't converged with thickness: a thinner slab gives 0.1 N/m.", "The values leave out spin–orbit coupling, which takes the crystal's gap from 2.42 to 2.28 eV, and can move both band edges.", "The remaining notes are on the crystal's structure and ground state.", "The crystal's relaxation began in space group C2/c with 12 atoms in the primitive cell, and ended within 0.03 Å of the higher symmetry of space group I4_1/a.", "Without spin–orbit coupling, a wide gap in r²SCAN of an oxide of Bi is typically within about 10% of the measured edge of absorption."]}, "run_times": {"this_property": ["The learned potential PET-OMat, first guess at the structure, which DFT may not use (12 atoms): 7 s on 4 vCPUs (Intel Xeon).", "The learned potential PET-OMat, screening and relaxations of candidate slabs, 3 runs (at most 128 atoms): from 1.7 min (1 face) to 7.8 min (13 faces) on 16 vCPUs (AMD EPYC), summing to 11 min.", "r²SCAN relaxation in a fixed cell (24 atoms, 16 k-points, cell with vacuum, 6 steps): 22 s on 4 vCPUs (AMD EPYC 9R45).", "r²SCAN relaxation in a fixed cell, 4 runs (cell with vacuum): from 28 s (36 atoms, 16 k-points, 7 steps) to 43 s (72 atoms, 9 k-points, 9 steps) on 16 vCPUs (AMD EPYC), summing to 2.2 min.", "r²SCAN relaxation in a fixed cell (36 atoms, 12 k-points, cell with vacuum, 7 steps): 4 s on one H100 GPU.", "r²SCAN single point, 9 runs: from 6 s (12 atoms, 72 k-points) to 59 s (48 atoms, 9 k-points, cell with vacuum) on 4 vCPUs, summing to 3.0 min.", "r²SCAN single point, 3 runs (cell with vacuum): from 15 s (48 atoms, 4 k-points) to 26 s (72 atoms, 9 k-points) on 16 vCPUs (AMD EPYC), summing to 58 s.", "r²SCAN single point with band energies, 3 runs (cell with vacuum): from 23 s (36 atoms, 16 k-points, bands at 38 k-points) to 43 s (60 atoms, 12 k-points, bands at 29 k-points) on 16 vCPUs (AMD EPYC), summing to 1.8 min.", "r²SCAN single point with band energies, 2 runs (12 atoms, bands at 1 k-point): 5 s (75 k-points) and 5 s (4×4×4 k-mesh) on 4 vCPUs (AMD EPYC).", "HSE06 single point with band energies (12 atoms, 75 k-points, bands at 5 k-points): 16 s on 16 vCPUs (AMD EPYC).", "HSE06 single point, 3 runs (cell with vacuum): from 86 s (24 atoms, 9 k-points) to 9.8 min (48 atoms, 4 k-points) on 16 vCPUs (AMD EPYC), summing to 17 min.", "Together these used 9.2 vCPU-hours and 4 s of an H100.", "These runs were for 3 cuts of its faces together."]}}